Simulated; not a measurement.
{"series": "A free film of tetragonal (P4₂/nmc) HfO2 with (110) faces, 6 layers of cations thick, at its crystal's own lattice, with n × (O added as a peroxide) on each face of the cell", "what_changes": "the number n", "about": "These values are gathered from the members' own records, and the series may have further members that aren't given here. A pair of members is compared in the methods that have both. The methods disagree on it if two put it in opposite orders, each by more than any stated margin, and it's otherwise too close to tell if one is within that margin. Signs are counted likewise. A percentage is null where the mean size is within the margin. Agreement between methods doesn't show that they're right.", "quantities": [{"quantity": "the mean surface energy of its two faces, against free O2 at 0 K, in J/m²", "methods_and_checks": ["Single points, in VASP unless another code is named, on r²SCAN+rVV10 structures that the learned potential PET-MAD searched, at 0 K with static nuclei. One-shot HSE06 is HSE06's energy and levels on r²SCAN+rVV10's orbitals, without self-consistency. It hasn't been checked against measurements. A search with twice the effort, from another seed, found a lower form, by over 0.02 J/m², in 3 of 34 films with an ending or moved ions that keep their phase. The largest gain was 0.09 J/m², or 8% of their mean surface energy. The records give the forms so found, but a film with no such start may have missed as much."], "members": [{"member": "n = 1", "note": "A film that we count as having left this phase is 0.59 J/m² lower in r²SCAN+rVV10. Any faces with which it leaves its phase are passed over, so its faces needn't be those that it has at other thicknesses.", "r²SCAN+rVV10": 2.133, "r²SCAN": 1.924, "PBEsol": 1.767, "LDA": 1.901, "one-shot HSE06": 1.894, "HSE06": 1.889}, {"member": "n = 2", "note": "A film that we count as having left this phase is 0.17 J/m² lower in r²SCAN+rVV10. Any faces with which it leaves its phase are passed over, so its faces needn't be those that it has at other thicknesses.", "r²SCAN+rVV10": 2.017, "r²SCAN": 1.918, "PBEsol": 1.681, "LDA": 1.554, "one-shot HSE06": 2.024, "HSE06": 2.013}], "agreement": {"margin": 0.02, "all methods": {"on_each_member's_sign": {"agree": 2, "disagree": 0}, "on_each_pair's_order": {"agree": 0, "disagree": 1}}, "r²SCAN against r²SCAN+rVV10": {"on_each_member's_sign": {"agree": 2, "disagree": 0}, "on_each_pair's_order": {"agree": 0, "disagree": 0, "too_close_to_tell": 1}, "mean_difference": -0.154, "mean_absolute_difference_as_percent_of_the_mean_size": 7.4, "mean_absolute_difference_in_changes_between_members_as_percent_of_their_mean_size": 94.8}, "PBEsol against r²SCAN+rVV10": {"on_each_member's_sign": {"agree": 2, "disagree": 0}, "on_each_pair's_order": {"agree": 1, "disagree": 0}, "mean_difference": -0.351, "mean_absolute_difference_as_percent_of_the_mean_size": 16.9, "mean_absolute_difference_in_changes_between_members_as_percent_of_their_mean_size": 25.9}, "LDA against r²SCAN+rVV10": {"on_each_member's_sign": {"agree": 2, "disagree": 0}, "on_each_pair's_order": {"agree": 1, "disagree": 0}, "mean_difference": -0.347, "mean_absolute_difference_as_percent_of_the_mean_size": 16.7, "mean_absolute_difference_in_changes_between_members_as_percent_of_their_mean_size": 199.1}, "one-shot HSE06 against r²SCAN+rVV10": {"on_each_member's_sign": {"agree": 2, "disagree": 0}, "on_each_pair's_order": {"agree": 0, "disagree": 1}, "mean_difference": -0.116, "mean_absolute_difference_as_percent_of_the_mean_size": 5.9, "mean_absolute_difference_in_changes_between_members_as_percent_of_their_mean_size": 212.1}, "HSE06 against r²SCAN+rVV10": {"on_each_member's_sign": {"agree": 2, "disagree": 0}, "on_each_pair's_order": {"agree": 0, "disagree": 1}, "mean_difference": -0.124, "mean_absolute_difference_as_percent_of_the_mean_size": 6.0, "mean_absolute_difference_in_changes_between_members_as_percent_of_their_mean_size": 206.9}}}, {"quantity": "the film's energy over the compound's usual crystal, against free O2 at 0 K, in meV per cation", "methods_and_checks": ["Single points, in VASP unless another code is named, on r²SCAN+rVV10 structures that the learned potential PET-MAD searched, at 0 K with static nuclei. One-shot HSE06 is HSE06's energy and levels on r²SCAN+rVV10's orbitals, without self-consistency. It hasn't been checked against measurements. A search with twice the effort, from another seed, found a lower form, by over 0.02 J/m², in 3 of 34 films with an ending or moved ions that keep their phase. The largest gain was 0.09 J/m², or 8% of their mean surface energy. The records give the forms so found, but a film with no such start may have missed as much."], "members": [{"member": "n = 1", "note": "A film that we count as having left this phase is 0.59 J/m² lower in r²SCAN+rVV10. Any faces with which it leaves its phase are passed over, so its faces needn't be those that it has at other thicknesses.", "r²SCAN+rVV10": 704.8, "r²SCAN": 667.9, "PBEsol": 612.8, "LDA": 628.7, "one-shot HSE06": 667.9, "HSE06": 665.7}, {"member": "n = 2", "note": "A film that we count as having left this phase is 0.17 J/m² lower in r²SCAN+rVV10. Any faces with which it leaves its phase are passed over, so its faces needn't be those that it has at other thicknesses.", "r²SCAN+rVV10": 673.3, "r²SCAN": 666.2, "PBEsol": 589.6, "LDA": 534.8, "one-shot HSE06": 702.9, "HSE06": 699.2}], "agreement": {"margin": 3.0, "all methods": {"on_each_member's_sign": {"agree": 2, "disagree": 0}, "on_each_pair's_order": {"agree": 0, "disagree": 1}}, "r²SCAN against r²SCAN+rVV10": {"on_each_member's_sign": {"agree": 2, "disagree": 0}, "on_each_pair's_order": {"agree": 0, "disagree": 0, "too_close_to_tell": 1}, "mean_difference": -22.0, "mean_absolute_difference_as_percent_of_the_mean_size": 3.2, "mean_absolute_difference_in_changes_between_members_as_percent_of_their_mean_size": 94.6}, "PBEsol against r²SCAN+rVV10": {"on_each_member's_sign": {"agree": 2, "disagree": 0}, "on_each_pair's_order": {"agree": 1, "disagree": 0}, "mean_difference": -87.8, "mean_absolute_difference_as_percent_of_the_mean_size": 12.7, "mean_absolute_difference_in_changes_between_members_as_percent_of_their_mean_size": 26.3}, "LDA against r²SCAN+rVV10": {"on_each_member's_sign": {"agree": 2, "disagree": 0}, "on_each_pair's_order": {"agree": 1, "disagree": 0}, "mean_difference": -107.0, "mean_absolute_difference_as_percent_of_the_mean_size": 15.6, "mean_absolute_difference_in_changes_between_members_as_percent_of_their_mean_size": 198.1}, "one-shot HSE06 against r²SCAN+rVV10": {"on_each_member's_sign": {"agree": 2, "disagree": 0}, "on_each_pair's_order": {"agree": 0, "disagree": 1}, "mean_difference": -3.65, "mean_absolute_difference_as_percent_of_the_mean_size": 4.8, "mean_absolute_difference_in_changes_between_members_as_percent_of_their_mean_size": 211.1}, "HSE06 against r²SCAN+rVV10": {"on_each_member's_sign": {"agree": 2, "disagree": 0}, "on_each_pair's_order": {"agree": 0, "disagree": 1}, "mean_difference": -6.6, "mean_absolute_difference_as_percent_of_the_mean_size": 4.7, "mean_absolute_difference_in_changes_between_members_as_percent_of_their_mean_size": 206.3}}}, {"quantity": "the film's gap, in eV", "methods_and_checks": ["Single points, in VASP unless another code is named, on r²SCAN+rVV10 structures that the learned potential PET-MAD searched, at 0 K with static nuclei. One-shot HSE06 is HSE06's energy and levels on r²SCAN+rVV10's orbitals, without self-consistency. The crystals' ionisation energies in HSE06, one-shot or self-consistent, against 9 from photoemission on oxides and GaN: 7% off on average (our mark is 10%), and 3 are too large in size; the changes between them are 71% off (mark 50%), and 24 of 27 go the right way. This missed our marks. A search with twice the effort, from another seed, found a lower form, by over 0.02 J/m², in 3 of 34 films with an ending or moved ions that keep their phase. The largest gain was 0.09 J/m², or 8% of their mean surface energy. The records give the forms so found, but a film with no such start may have missed as much. One-shot gaps are wider than self-consistent ones by 10% in TiO2, 32% in CeO2, and within 5% of them in our other compounds that had both."], "members": [{"member": "n = 1", "note": "A film that we count as having left this phase is 0.59 J/m² lower in r²SCAN+rVV10. Any faces with which it leaves its phase are passed over, so its faces needn't be those that it has at other thicknesses.", "r²SCAN+rVV10": 4.43, "one-shot HSE06": 5.82, "HSE06": 5.67}, {"member": "n = 2", "note": "A film that we count as having left this phase is 0.17 J/m² lower in r²SCAN+rVV10. Any faces with which it leaves its phase are passed over, so its faces needn't be those that it has at other thicknesses.", "r²SCAN+rVV10": 3.47, "one-shot HSE06": 5.01, "HSE06": 4.93}], "agreement": {"margin": 0.05, "all methods": {"on_each_member's_sign": {"agree": 2, "disagree": 0}, "on_each_pair's_order": {"agree": 1, "disagree": 0}}, "one-shot HSE06 against r²SCAN+rVV10": {"on_each_member's_sign": {"agree": 2, "disagree": 0}, "on_each_pair's_order": {"agree": 1, "disagree": 0}, "mean_difference": 1.47, "mean_absolute_difference_as_percent_of_the_mean_size": 37.1, "mean_absolute_difference_in_changes_between_members_as_percent_of_their_mean_size": 15.6}, "HSE06 against r²SCAN+rVV10": {"on_each_member's_sign": {"agree": 2, "disagree": 0}, "on_each_pair's_order": {"agree": 1, "disagree": 0}, "mean_difference": 1.35, "mean_absolute_difference_as_percent_of_the_mean_size": 34.2, "mean_absolute_difference_in_changes_between_members_as_percent_of_their_mean_size": 22.9}}}, {"quantity": "the crystal's ionisation energy through the film's faces, as their mean, in eV", "methods_and_checks": ["Single points, in VASP unless another code is named, on r²SCAN+rVV10 structures that the learned potential PET-MAD searched, at 0 K with static nuclei. One-shot HSE06 is HSE06's energy and levels on r²SCAN+rVV10's orbitals, without self-consistency. The crystals' ionisation energies in HSE06, one-shot or self-consistent, against 9 from photoemission on oxides and GaN: 7% off on average (our mark is 10%), and 3 are too large in size; the changes between them are 71% off (mark 50%), and 24 of 27 go the right way. This missed our marks. A search with twice the effort, from another seed, found a lower form, by over 0.02 J/m², in 3 of 34 films with an ending or moved ions that keep their phase. The largest gain was 0.09 J/m², or 8% of their mean surface energy. The records give the forms so found, but a film with no such start may have missed as much. One-shot gaps are wider than self-consistent ones by 10% in TiO2, 32% in CeO2, and within 5% of them in our other compounds that had both."], "members": [{"member": "n = 1", "note": "A film that we count as having left this phase is 0.59 J/m² lower in r²SCAN+rVV10. Any faces with which it leaves its phase are passed over, so its faces needn't be those that it has at other thicknesses.", "r²SCAN+rVV10": 8.0, "one-shot HSE06": 8.71, "HSE06": 8.75}, {"member": "n = 2", "note": "A film that we count as having left this phase is 0.17 J/m² lower in r²SCAN+rVV10. Any faces with which it leaves its phase are passed over, so its faces needn't be those that it has at other thicknesses.", "r²SCAN+rVV10": 8.49, "one-shot HSE06": 9.2, "HSE06": 9.23}], "agreement": {"margin": 0.05, "all methods": {"on_each_member's_sign": {"agree": 2, "disagree": 0}, "on_each_pair's_order": {"agree": 1, "disagree": 0}}, "one-shot HSE06 against r²SCAN+rVV10": {"on_each_member's_sign": {"agree": 2, "disagree": 0}, "on_each_pair's_order": {"agree": 1, "disagree": 0}, "mean_difference": 0.71, "mean_absolute_difference_as_percent_of_the_mean_size": 8.6, "mean_absolute_difference_in_changes_between_members_as_percent_of_their_mean_size": 0.0}, "HSE06 against r²SCAN+rVV10": {"on_each_member's_sign": {"agree": 2, "disagree": 0}, "on_each_pair's_order": {"agree": 1, "disagree": 0}, "mean_difference": 0.745, "mean_absolute_difference_as_percent_of_the_mean_size": 9.0, "mean_absolute_difference_in_changes_between_members_as_percent_of_their_mean_size": 2.0}}}, {"quantity": "the energy of the change from the bare film, against free O2 at 0 K, in eV for each (O added as a peroxide)", "methods_and_checks": ["Single points, in VASP unless another code is named, on r²SCAN+rVV10 structures that the learned potential PET-MAD searched, at 0 K with static nuclei. One-shot HSE06 is HSE06's energy and levels on r²SCAN+rVV10's orbitals, without self-consistency. It hasn't been checked against measurements. A search with twice the effort, from another seed, found a lower form, by over 0.02 J/m², in 3 of 34 films with an ending or moved ions that keep their phase. The largest gain was 0.09 J/m², or 8% of their mean surface energy. The records give the forms so found, but a film with no such start may have missed as much."], "members": [{"member": "n = 1", "note": "A film that we count as having left this phase is 0.59 J/m² lower in r²SCAN+rVV10. Any faces with which it leaves its phase are passed over, so its faces needn't be those that it has at other thicknesses.", "r²SCAN+rVV10": -0.248, "r²SCAN": -0.124, "PBEsol": -0.255, "LDA": -0.572, "one-shot HSE06": 0.046, "HSE06": 0.044}, {"member": "n = 2", "note": "A film that we count as having left this phase is 0.17 J/m² lower in r²SCAN+rVV10. Any faces with which it leaves its phase are passed over, so its faces needn't be those that it has at other thicknesses.", "r²SCAN+rVV10": -0.218, "r²SCAN": -0.067, "PBEsol": -0.197, "LDA": -0.568, "one-shot HSE06": 0.128, "HSE06": 0.123}], "agreement": {"margin": 0.03, "all methods": {"on_each_member's_sign": {"agree": 0, "disagree": 2}, "on_each_pair's_order": {"agree": 0, "disagree": 0, "too_close_to_tell": 1}}, "r²SCAN against r²SCAN+rVV10": {"on_each_member's_sign": {"agree": 2, "disagree": 0}, "on_each_pair's_order": {"agree": 0, "disagree": 0, "too_close_to_tell": 1}, "mean_difference": 0.138, "mean_absolute_difference_as_percent_of_the_mean_size": 59.0, "mean_absolute_difference_in_changes_between_members_as_percent_of_their_mean_size": null}, "PBEsol against r²SCAN+rVV10": {"on_each_member's_sign": {"agree": 2, "disagree": 0}, "on_each_pair's_order": {"agree": 0, "disagree": 0, "too_close_to_tell": 1}, "mean_difference": 0.007, "mean_absolute_difference_as_percent_of_the_mean_size": 6.0, "mean_absolute_difference_in_changes_between_members_as_percent_of_their_mean_size": null}, "LDA against r²SCAN+rVV10": {"on_each_member's_sign": {"agree": 2, "disagree": 0}, "on_each_pair's_order": {"agree": 0, "disagree": 0, "too_close_to_tell": 1}, "mean_difference": -0.337, "mean_absolute_difference_as_percent_of_the_mean_size": 144.6, "mean_absolute_difference_in_changes_between_members_as_percent_of_their_mean_size": null}, "one-shot HSE06 against r²SCAN+rVV10": {"on_each_member's_sign": {"agree": 0, "disagree": 2}, "on_each_pair's_order": {"agree": 0, "disagree": 0, "too_close_to_tell": 1}, "mean_difference": 0.32, "mean_absolute_difference_as_percent_of_the_mean_size": 137.3, "mean_absolute_difference_in_changes_between_members_as_percent_of_their_mean_size": null}, "HSE06 against r²SCAN+rVV10": {"on_each_member's_sign": {"agree": 0, "disagree": 2}, "on_each_pair's_order": {"agree": 0, "disagree": 0, "too_close_to_tell": 1}, "mean_difference": 0.317, "mean_absolute_difference_as_percent_of_the_mean_size": 135.8, "mean_absolute_difference_in_changes_between_members_as_percent_of_their_mean_size": null}}}, {"quantity": "the mean surface stress, in N/m", "methods_and_checks": ["Single points, in VASP unless another code is named, on r²SCAN+rVV10 structures that the learned potential PET-MAD searched, at 0 K with static nuclei. One-shot HSE06 is HSE06's energy and levels on r²SCAN+rVV10's orbitals, without self-consistency. It hasn't been checked against measurements. A search with twice the effort, from another seed, found a lower form, by over 0.02 J/m², in 3 of 34 films with an ending or moved ions that keep their phase. The largest gain was 0.09 J/m², or 8% of their mean surface energy. The records give the forms so found, but a film with no such start may have missed as much."], "members": [{"member": "n = 1", "note": "A film that we count as having left this phase is 0.59 J/m² lower in r²SCAN+rVV10. Any faces with which it leaves its phase are passed over, so its faces needn't be those that it has at other thicknesses.", "r²SCAN+rVV10": 4.39}, {"member": "n = 2", "note": "A film that we count as having left this phase is 0.17 J/m² lower in r²SCAN+rVV10. Any faces with which it leaves its phase are passed over, so its faces needn't be those that it has at other thicknesses.", "r²SCAN+rVV10": 8.59}]}]}